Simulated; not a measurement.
{"material": "Rh(001) on Si-ended La₂SiO₅(010) (X1 oxyorthosilicate structure)", "family": "metal films on oxides and halides", "design": {"metal": "Rh(001)", "substrate": "La2SiO5(010):Si"}, "interface": "Rh(001) on Si-ended La₂SiO₅(010) (X1 oxyorthosilicate structure)", "metal_structure": "fcc", "model": "A clean film on a clean face, at 0 K. It is strained to a common cell with at least six of its atoms to a layer, and never to a smaller one or a multiple of that, even where the two lattices match, so it usually meets the face at many different sites. The work of adhesion is the work to part them, or twice the metal's surface energy if that is less. The contact angle follows from it by the Young–Dupré equation.", "method": "r²SCAN+rVV10 with PAW at 450 eV, in the DFT code. The learned potential PET-MAD searched for the face's reconstruction and the film's placing, and DFT relaxed the lowest that it found, with the ceramic's lower half held and the film's outer layers rigid. There is no dipole correction. Each material's crystal and surface energy, and an insulator's band edges, were calculated once beforehand, and aren't among this design's timed runs.", "check_against_measurements": {"summary": "The work of adhesion was compared with published wetting, mostly read at second hand (Harding 1970, Ogino 1973, Li 1992, Gladkikh 2015, and others). Nearly all is of liquid drops, whose works were divided by 0.78, the median ratio of the liquids' measured tensions to the calculated surface energies. On 46 pairs, changes were 0.73 J/m² off, against 0.84 for predicting none, but changes of substrate alone were no better than predicting none, and Fe, Co and Ni on silica came out about 1 J/m² too low. So the least change is supported only for a change of metal. A single contact angle, fitted to all pairs, does better, at 0.60. Pairs that reacted in the laboratory were left out, though some are allowed here, such as Ti on MgO. The angle was not scored, and the height and the barrier are unchecked. Three pairs that were found later, on Y₂O₃ and BaTiO₃, were missed by 0.4 to 0.6 J/m², and leave those figures nearly as they are. Only 16 of the listed crystals were compared, so the rest are unchecked, as are films of Sb, Bi and compounds.", "properties": {"work of adhesion": {"bar": "missed, with an error in a change of 0.73 J/m² where at most 0.45 was allowed, and 73% of signs right where 80% were needed", "least_change_taken_as_resolved": "0.8 J/m²"}}, "failed": {"a work of adhesion's change between two substrates": "an error in a change of 0.68 J/m², against a bar of 0.45 and 0.60 for predicting no change"}}, "warnings": ["This face's ending names its highest atoms, or an ionic crystal's highest cation, which needn't make up its whole outer plane."], "work_of_adhesion_J_per_m2": 1.13, "work_to_part_J_per_m2": 1.13, "work_to_part_before_sides_relax_J_per_m2": 1.44, "work_to_part_by_PET_MAD_J_per_m2": 0.66, "given_back_as_sides_relax_J_per_m2": {"film": 0.04, "ceramic": 0.27}, "contact_angle_degrees": 129, "metal_surface_energy_J_per_m2": 3.08, "ceramic_surface_energy_mean_of_both_faces_J_per_m2": 1.41, "first_layer_above_highest_ceramic_atom_angstrom": 1.83, "first_layer_to_nearest_ceramic_atom": {"Rh–La": {"least_angstrom": 2.87, "mean_angstrom": 3.72, "film_atoms": 17, "film_atoms_near_the_least": 3, "near_means_within_angstrom": 0.35}, "Rh–O": {"least_angstrom": 2.07, "mean_angstrom": 2.83, "film_atoms": 17, "film_atoms_near_the_least": 6, "near_means_within_angstrom": 0.35}, "Rh–Si": {"least_angstrom": 2.95, "mean_angstrom": 3.76, "film_atoms": 17, "film_atoms_near_the_least": 7, "near_means_within_angstrom": 0.35}}, "in_the_top_angstrom_of_a_cell_of_the_bare_face": "4 O and 1 Si", "area_angstrom2": 123.8, "film_principal_strains": [0.0352, -0.0193], "angle_as_laid_between_film_shortest_in_plane_bond_and_face_shortest_repeat_degrees": 10.8, "k_mesh": [3, 2, 1], "electron_barrier_with_HSE06_edges_eV": 2.84, "ceramic_HSE06_gap_on_its_mesh_eV": 6.28, "barrier_range_over_the_middle_atoms_eV": 0.99, "barrier_definition": "The bulk's HSE06 conduction edge, lined up on the electrostatic potential at the slab's middle atoms, less the slab's r²SCAN+rVV10 Fermi level. The range is the span of those atoms' line-ups. That span is between single sites of a thin, relaxed slab, and isn't the mean's error. In 173 test designs the innermost atoms alone moved the mean by at most about 0.25 eV.", "bulk_HSE06_and_r2SCAN_edges_seconds_on_16_CPUs": 377, "crystals": ["La₂SiO₅ is indexed in P21/c, with a = 9.288 Å, b = 7.463 Å, c = 7.031 Å, β = 108.5°, as DFT relaxed it. It started from the Materials Project's entry mp-5152, which PET-MAD relaxed first."], "structure_relaxed_by_PET_MAD": {"cell_angstrom": [[4.079, 8.806, 0.0], [-9.984, 8.806, 0.0], [0.0, 0.0, 32.747]], "elements": ["La", "La", "O", "O", "O", "O", "La", "La", "O", "O", "O", "O", "La", "La", "O", "O", "O", "O", "La", "La", "Si", "Si", "O", "O", "O", "O", "O", "O", "O", "O", "Si", "Si", "La", "La", "O", "O", "O", "O", "La", "La", "O", "O", "O", "O", "La", "La", "O", "O", "O", "O", "La", "La", "Si", "Si", "O", "O", "O", "O", "O", "O", "O", "O", "Si", "Si", "La", "La", "O", "O", "O", "O", "La", "La", "O", "O", "O", "O", "La", "La", "O", "O", "O", "O", "La", "La", "Si", "Si", "O", "O", "O", "O", "O", "O", "O", "O", "Si", "Si", "La", "La", "O", "O", "O", "O", "La", "La", "O", "O", "O", "O", "La", "La", "O", "O", "O", "O", "La", "La", "Si", "Si", "O", "O", "O", "O", "O", "O", "O", "O", "Si", "Si", "Rh", "Rh", "Rh", "Rh", "Rh", "Rh", "Rh", "Rh", "Rh", "Rh", "Rh", "Rh", "Rh", "Rh", "Rh", "Rh", "Rh", "Rh", "Rh", "Rh", "Rh", "Rh", "Rh", "Rh", "Rh", "Rh", "Rh", "Rh", "Rh", "Rh", "Rh", "Rh", "Rh", "Rh", "Rh", "Rh", "Rh", "Rh", "Rh", "Rh", "Rh", "Rh", "Rh", "Rh", "Rh", "Rh", "Rh", "Rh", "Rh", "Rh", "Rh", "Rh", "Rh", "Rh", "Rh", "Rh", "Rh", "Rh", "Rh", "Rh", "Rh", "Rh", "Rh", "Rh", "Rh", "Rh", "Rh", "Rh"], "positions_angstrom": [[0.23, 4.058, 5.5], [-2.722, 12.864, 5.5], [-7.432, 12.05, 5.532], [-0.401, 12.05, 5.532], [-4.623, 14.02, 5.526], [-1.67, 5.214, 5.526], [-7.63, 9.917, 5.811], [-0.599, 9.917, 5.811], [1.194, 8.275, 6.487], [-5.837, 8.275, 6.487], [-2.809, 10.434, 5.527], [0.144, 1.628, 5.527], [-4.027, 9.942, 7.429], [-1.074, 1.136, 7.429], [1.504, 5.578, 7.096], [-5.528, 5.578, 7.096], [-0.82, 3.433, 7.473], [-3.773, 12.239, 7.473], [-6.049, 13.335, 7.015], [-3.097, 4.529, 7.015], [1.456, 7.134, 7.601], [-5.576, 7.134, 7.601], [-6.233, 10.805, 7.805], [0.798, 10.805, 7.805], [-8.599, 9.812, 8.055], [-1.568, 9.812, 8.055], [2.86, 7.541, 8.376], [-4.171, 7.541, 8.376], [0.318, 7.122, 8.813], [-6.714, 7.122, 8.813], [-7.418, 10.615, 8.922], [-0.386, 10.615, 8.922], [0.106, 4.657, 9.191], [-2.847, 13.463, 9.191], [-5.11, 14.284, 9.228], [-2.157, 5.478, 9.228], [-7.8, 12.138, 9.354], [-0.769, 12.138, 9.354], [-1.948, 7.829, 9.542], [-4.9, 16.635, 9.542], [-3.668, 9.642, 10.131], [-0.716, 0.836, 10.131], [-7.111, 9.686, 10.206], [-0.08, 9.686, 10.206], [1.556, 7.848, 10.911], [-5.475, 7.848, 10.911], [-1.085, 3.371, 11.02], [-4.038, 12.177, 11.02], [1.389, 5.478, 11.103], [-5.642, 5.478, 11.103], [-6.362, 13.31, 10.999], [-3.41, 4.504, 10.999], [-3.855, 10.6, 11.424], [-0.902, 1.794, 11.424], [-6.228, 15.82, 11.508], [-3.276, 7.014, 11.508], [-0.803, 7.628, 11.762], [-7.834, 7.628, 11.762], [-5.111, 10.017, 12.289], [1.92, 10.017, 12.289], [0.327, 1.808, 12.521], [-2.626, 10.614, 12.521], [-2.058, 7.032, 12.609], [-5.01, 15.838, 12.609], [0.485, 4.348, 12.99], [-2.477, 13.164, 12.992], [-7.24, 12.214, 12.989], [-0.235, 12.219, 12.972], [-4.814, 14.284, 13.049], [-1.863, 5.491, 13.078], [-7.43, 9.831, 13.066], [-0.404, 9.832, 13.06], [1.124, 7.941, 13.925], [-5.957, 7.921, 13.961], [-2.378, 8.0, 13.844], [-5.298, 16.773, 13.882], [-3.917, 9.959, 14.714], [-0.964, 1.143, 14.703], [1.891, 5.513, 14.793], [-5.218, 5.49, 14.869], [-0.758, 3.52, 14.787], [-3.699, 12.32, 14.804], [-5.989, 13.033, 14.884], [-3.065, 4.193, 14.883], [1.518, 7.054, 15.208], [-5.552, 7.05, 15.252], [-6.132, 10.574, 15.347], [0.88, 10.548, 15.288], [-8.593, 10.076, 15.265], [-1.577, 10.0, 15.319], [2.696, 7.814, 16.07], [-4.354, 7.818, 16.073], [0.302, 6.842, 16.29], [-6.728, 6.893, 16.396], [-7.458, 10.572, 16.296], [-0.396, 10.494, 16.3], [0.285, 4.47, 16.886], [-2.678, 13.231, 16.949], [-5.047, 14.051, 16.892], [-2.18, 5.233, 16.816], [-7.511, 12.064, 16.903], [-0.483, 11.979, 16.913], [-1.936, 7.442, 16.166], [-4.883, 16.323, 16.272], [-3.529, 10.866, 17.256], [-0.612, 1.884, 17.164], [-7.537, 9.468, 17.509], [-0.343, 9.334, 17.475], [1.921, 7.882, 18.623], [-5.131, 7.765, 18.599], [-0.786, 3.837, 18.905], [-3.786, 12.41, 19.312], [2.016, 5.652, 18.333], [-5.1, 5.52, 18.368], [-6.234, 13.199, 18.869], [-3.281, 4.275, 18.853], [-3.455, 10.876, 18.867], [-0.703, 2.225, 18.736], [-5.481, 16.896, 18.481], [-2.566, 8.093, 18.312], [-0.262, 8.116, 19.644], [-7.209, 8.575, 19.778], [-4.444, 9.822, 19.577], [2.054, 10.357, 19.407], [-9.196, 10.547, 19.384], [-1.864, 10.457, 19.298], [-1.323, 8.983, 18.816], [-8.428, 9.162, 18.924], [6.207, 16.803, 21.718], [1.691, 10.622, 21.503], [3.914, 13.716, 21.611], [1.187, 13.223, 21.699], [-1.471, 12.716, 21.697], [3.468, 16.302, 21.598], [0.704, 15.749, 21.621], [-1.947, 15.259, 21.685], [-4.745, 14.778, 21.68], [3.014, 18.943, 21.657], [0.236, 18.357, 21.585], [-2.465, 17.871, 21.678], [-5.198, 17.323, 21.729], [-0.145, 21.061, 21.533], [-2.882, 20.497, 21.659], [4.408, 11.143, 21.655], [6.675, 14.258, 21.642], [3.673, 6.972, 23.518], [3.227, 9.584, 23.49], [5.505, 12.697, 23.474], [2.812, 12.159, 23.459], [0.108, 11.642, 23.468], [5.014, 15.272, 23.472], [2.369, 14.795, 23.45], [-0.394, 14.249, 23.507], [-3.133, 13.716, 23.478], [4.571, 17.888, 23.452], [1.825, 17.36, 23.426], [-0.853, 16.835, 23.48], [-3.558, 16.304, 23.496], [1.396, 19.941, 23.46], [-1.308, 19.42, 23.44], [-4.028, 18.907, 23.505], [-1.735, 22.0, 23.461], [6.181, 16.833, 25.353], [1.648, 10.617, 25.353], [3.915, 13.725, 25.353], [1.193, 13.207, 25.353], [-1.529, 12.689, 25.353], [3.46, 16.315, 25.353], [0.738, 15.797, 25.353], [-1.983, 15.279, 25.353], [-4.705, 14.761, 25.353], [3.005, 18.905, 25.353], [0.283, 18.387, 25.353], [-2.438, 17.869, 25.353], [-5.16, 17.351, 25.353], [-0.172, 20.977, 25.353], [-2.893, 20.459, 25.353], [4.369, 11.135, 25.353], [6.636, 14.243, 25.353], [3.691, 6.991, 27.247], [3.236, 9.581, 27.247], [5.503, 12.689, 27.247], [2.781, 12.171, 27.247], [0.06, 11.653, 27.247], [5.048, 15.279, 27.247], [2.326, 14.761, 27.247], [-0.395, 14.243, 27.247], [-3.117, 13.725, 27.247], [4.593, 17.869, 27.247], [1.872, 17.351, 27.247], [-0.85, 16.833, 27.247], [-3.572, 16.315, 27.247], [1.417, 19.941, 27.247], [-1.305, 19.423, 27.247], [-4.026, 18.905, 27.247], [-1.76, 22.013, 27.247]]}, "structure_relaxed_by_DFT": {"cell_angstrom": [[4.079, 8.806, 0.0], [-9.984, 8.806, 0.0], [0.0, 0.0, 32.747]], "elements": ["La", "La", "O", "O", "O", "O", "La", "La", "O", "O", "O", "O", "La", "La", "O", "O", "O", "O", "La", "La", "Si", "Si", "O", "O", "O", "O", "O", "O", "O", "O", "Si", "Si", "La", "La", "O", "O", "O", "O", "La", "La", "O", "O", "O", "O", "La", "La", "O", "O", "O", "O", "La", "La", "Si", "Si", "O", "O", "O", "O", "O", "O", "O", "O", "Si", "Si", "La", "La", "O", "O", "O", "O", "La", "La", "O", "O", "O", "O", "La", "La", "O", "O", "O", "O", "La", "La", "Si", "Si", "O", "O", "O", "O", "O", "O", "O", "O", "Si", "Si", "La", "La", "O", "O", "O", "O", "La", "La", "O", "O", "O", "O", "La", "La", "O", "O", "O", "O", "La", "La", "Si", "Si", "O", "O", "O", "O", "O", "O", "O", "O", "Si", "Si", "Rh", "Rh", "Rh", "Rh", "Rh", "Rh", "Rh", "Rh", "Rh", "Rh", "Rh", "Rh", "Rh", "Rh", "Rh", "Rh", "Rh", "Rh", "Rh", "Rh", "Rh", "Rh", "Rh", "Rh", "Rh", "Rh", "Rh", "Rh", "Rh", "Rh", "Rh", "Rh", "Rh", "Rh", "Rh", "Rh", "Rh", "Rh", "Rh", "Rh", "Rh", "Rh", "Rh", "Rh", "Rh", "Rh", "Rh", "Rh", "Rh", "Rh", "Rh", "Rh", "Rh", "Rh", "Rh", "Rh", "Rh", "Rh", "Rh", "Rh", "Rh", "Rh", "Rh", "Rh", "Rh", "Rh", "Rh", "Rh"], "positions_angstrom": [[0.23, 4.058, 5.5], [-2.722, 12.864, 5.5], [-7.432, 12.05, 5.532], [-0.401, 12.05, 5.532], [-4.623, 14.02, 5.526], [-1.67, 5.214, 5.526], [-7.63, 9.917, 5.811], [-0.599, 9.917, 5.811], [1.194, 8.275, 6.487], [-5.837, 8.275, 6.487], [-2.809, 10.434, 5.527], [0.144, 1.628, 5.527], [-4.027, 9.942, 7.429], [-1.074, 1.136, 7.429], [1.504, 5.578, 7.096], [-5.528, 5.578, 7.096], [-0.82, 3.433, 7.473], [-3.773, 12.239, 7.473], [-6.049, 13.335, 7.015], [-3.097, 4.529, 7.015], [1.456, 7.134, 7.601], [-5.576, 7.134, 7.601], [-6.233, 10.805, 7.805], [0.798, 10.805, 7.805], [-8.599, 9.812, 8.055], [-1.568, 9.812, 8.055], [2.86, 7.541, 8.376], [-4.171, 7.541, 8.376], [0.318, 7.122, 8.813], [-6.714, 7.122, 8.813], [-7.418, 10.615, 8.922], [-0.386, 10.615, 8.922], [0.106, 4.657, 9.191], [-2.847, 13.463, 9.191], [-5.11, 14.284, 9.228], [-2.157, 5.478, 9.228], [-7.8, 12.138, 9.354], [-0.769, 12.138, 9.354], [-1.948, 7.829, 9.542], [-4.9, 16.635, 9.542], [-3.668, 9.642, 10.131], [-0.716, 0.836, 10.131], [-7.111, 9.686, 10.206], [-0.08, 9.686, 10.206], [1.556, 7.848, 10.911], [-5.475, 7.848, 10.911], [-1.085, 3.371, 11.02], [-4.038, 12.177, 11.02], [1.389, 5.478, 11.103], [-5.642, 5.478, 11.103], [-6.362, 13.31, 10.999], [-3.41, 4.504, 10.999], [-3.855, 10.6, 11.424], [-0.902, 1.794, 11.424], [-6.228, 15.82, 11.508], [-3.276, 7.014, 11.508], [-0.803, 7.628, 11.762], [-7.834, 7.628, 11.762], [-5.111, 10.017, 12.289], [1.92, 10.017, 12.289], [0.327, 1.808, 12.521], [-2.626, 10.614, 12.521], [-2.058, 7.032, 12.609], [-5.01, 15.838, 12.609], [0.48, 4.339, 12.98], [-2.485, 13.155, 12.987], [-7.234, 12.212, 12.969], [-0.228, 12.22, 12.948], [-4.816, 14.287, 13.069], [-1.863, 5.495, 13.095], [-7.435, 9.824, 13.073], [-0.408, 9.827, 13.054], [1.146, 7.919, 13.85], [-5.955, 7.906, 13.911], [-2.357, 8.017, 13.84], [-5.278, 16.793, 13.875], [-3.918, 9.956, 14.698], [-0.962, 1.141, 14.677], [1.882, 5.487, 14.772], [-5.213, 5.47, 14.833], [-0.754, 3.525, 14.78], [-3.706, 12.33, 14.811], [-5.994, 13.014, 14.892], [-3.064, 4.177, 14.875], [1.522, 7.043, 15.145], [-5.55, 7.034, 15.2], [-6.134, 10.557, 15.364], [0.876, 10.535, 15.282], [-8.596, 10.062, 15.27], [-1.582, 10.01, 15.284], [2.7, 7.806, 16.009], [-4.349, 7.806, 16.02], [0.306, 6.86, 16.234], [-6.719, 6.884, 16.355], [-7.466, 10.556, 16.308], [-0.412, 10.49, 16.282], [0.288, 4.488, 16.881], [-2.69, 13.223, 16.973], [-5.036, 14.056, 16.866], [-2.151, 5.235, 16.784], [-7.528, 12.049, 16.914], [-0.492, 11.972, 16.906], [-1.927, 7.442, 16.139], [-4.867, 16.31, 16.231], [-3.505, 10.797, 17.211], [-0.633, 1.887, 17.13], [-7.54, 9.445, 17.524], [-0.378, 9.317, 17.447], [1.884, 7.914, 18.499], [-5.182, 7.781, 18.492], [-0.755, 3.824, 18.906], [-3.775, 12.375, 19.242], [1.996, 5.676, 18.288], [-5.101, 5.538, 18.347], [-6.239, 13.247, 18.857], [-3.259, 4.298, 18.801], [-3.474, 10.83, 18.818], [-0.727, 2.213, 18.698], [-5.534, 16.879, 18.42], [-2.595, 8.052, 18.291], [-0.269, 8.111, 19.604], [-7.287, 8.48, 19.764], [-4.496, 9.809, 19.532], [2.017, 10.362, 19.352], [-9.249, 10.496, 19.383], [-1.899, 10.4, 19.314], [-1.354, 8.948, 18.784], [-8.478, 9.117, 18.905], [6.206, 16.804, 21.661], [1.66, 10.604, 21.482], [3.908, 13.719, 21.556], [1.176, 13.223, 21.642], [-1.488, 12.725, 21.642], [3.46, 16.293, 21.547], [0.719, 15.77, 21.604], [-1.942, 15.261, 21.629], [-4.743, 14.765, 21.634], [3.007, 18.954, 21.596], [0.227, 18.35, 21.549], [-2.442, 17.884, 21.616], [-5.192, 17.304, 21.677], [-0.164, 21.052, 21.479], [-2.872, 20.496, 21.63], [4.436, 11.138, 21.578], [6.664, 14.252, 21.605], [3.68, 6.982, 23.475], [3.239, 9.59, 23.427], [5.488, 12.69, 23.422], [2.81, 12.16, 23.396], [0.086, 11.638, 23.417], [5.015, 15.272, 23.429], [2.377, 14.787, 23.408], [-0.393, 14.244, 23.462], [-3.135, 13.711, 23.43], [4.577, 17.878, 23.401], [1.841, 17.362, 23.393], [-0.847, 16.832, 23.443], [-3.542, 16.309, 23.444], [1.404, 19.943, 23.414], [-1.3, 19.422, 23.399], [-4.027, 18.899, 23.45], [-1.736, 22.0, 23.426], [6.183, 16.832, 25.308], [1.65, 10.616, 25.308], [3.916, 13.724, 25.308], [1.195, 13.206, 25.308], [-1.527, 12.688, 25.308], [3.461, 16.314, 25.308], [0.74, 15.796, 25.308], [-1.982, 15.278, 25.308], [-4.703, 14.76, 25.308], [3.007, 18.904, 25.308], [0.285, 18.386, 25.308], [-2.436, 17.868, 25.308], [-5.158, 17.35, 25.308], [-0.17, 20.976, 25.308], [-2.891, 20.458, 25.308], [4.371, 11.134, 25.308], [6.638, 14.242, 25.308], [3.692, 6.99, 27.202], [3.238, 9.58, 27.202], [5.504, 12.688, 27.202], [2.783, 12.17, 27.202], [0.061, 11.652, 27.202], [5.05, 15.278, 27.202], [2.328, 14.76, 27.202], [-0.394, 14.242, 27.202], [-3.115, 13.724, 27.202], [4.595, 17.868, 27.202], [1.873, 17.35, 27.202], [-0.848, 16.832, 27.202], [-3.57, 16.314, 27.202], [1.418, 19.94, 27.202], [-1.303, 19.422, 27.202], [-4.025, 18.904, 27.202], [-1.758, 22.012, 27.202]]}, "run_times": ["search of a film's placings with PET-MAD (196 atoms): 216 s on 16 vCPUs (AMD EPYC).", "r²SCAN+rVV10 relaxation of a slab, 5 runs (68 to 196 atoms): 87 to 1,777 s each on 16 vCPUs (AMD EPYC, Intel Xeon).", "r²SCAN+rVV10 levels of a slab (196 atoms): 205 s on 16 vCPUs (AMD EPYC)."]}